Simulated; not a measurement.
{"fragment": "RuO3(OH)", "formula": "RuHO4", "face": "Ru(10-15)", "about": "Part of a network of reactions for the thermal atomic layer deposition of Ru on itself. The slab was cut from the crystal at rev-vdW-DF2's lattice (a = 2.711, c = 4.276 Å), and is 7.2 Å thick, with its lowest 50% of atoms held. It has narrow (0001) terraces, between steps of both close-packed sorts. In rev-vdW-DF2's tests of this slab with Cl, CO and an adatom, a finer k-mesh than the energies' moved an energy of adsorption by up to 0.01 eV (0.6%), a wider cell (where the site was the same) by 0.01 eV (0.6%), and more held layers by 0.13 eV (7.0%), where the percentages are of those energies' mean size.", "method": "Plane-wave PAW DFT. rev-vdW-DF2 made the structures and vibrations, from starts that learned potentials proposed, and r²SCAN+rVV10, optB88-vdW and RPBE are single points on those structures. optB88-vdW is close kin to rev-vdW-DF2, so their agreement shows little, and RPBE has no dispersion, so it binds large fragments too weakly. A star marks what is adsorbed. Each fragment is alone in its cell on a clean face, where a film that grows is crowded and rough. Energies are electronic, with no zero-point energy unless they say so. The slab is Ru80, with its lowest 40 atoms held, in a cell of 1.35 nm² by 22.5 Å, with a dipole correction. Its k-mesh is 2×2 shifted for structures and 3×3 for energies, which are extrapolated from a Gaussian smearing of 0.2 eV. Each energy had a search for lower electronic states. rev-vdW-DF2's also tested for a magnet, and the other methods have spin only where it found one. Free molecules and solids were relaxed in rev-vdW-DF2 too, in cells and meshes of their own, and each method has one cutoff for them and the slab. Atoms count as bonded within 1.22 times the sum of their covalent radii plus 0.1 Å, and hollows of different stacking aren't told apart. Wavenumbers are with the slab held still, so by the reduced mass the stretch of a bond to one of its atoms is too low, by up to about half where that atom is much the lighter.", "search": "The learned potential PET-MAD relaxed 112 starts, which were made by docking it at random sites. It then tried 96 changes to the lowest. Another learned potential relaxed 144 more starts. DFT relaxed 5 of the proposed structures.", "known_errors": ["Against 9 binding energies of H, O and small molecules on Ru, Rh and Ir, derived from measurements, the mean absolute error was 0.33 eV (29% of the mean size) in rev-vdW-DF2, 0.49 (43%) in r²SCAN+rVV10, 0.33 (29%) in optB88-vdW and 0.29 (25%) in RPBE. In rev-vdW-DF2, all of them were too strong. RPBE's error is mostly that of NH₃ and two alkanes, which it binds too weakly or not at all. In rev-vdW-DF2, 7 differences between them of over 0.2 eV (0.61 on average) were 25% off, and 100% had the right sign. So rev-vdW-DF2 missed our pass mark (0.2 eV and 25%, with differences under 50% off and 85% right in sign). Trends between faces are barely tested. No measured case had a halogen, a precursor or a large ligand, or was on Mo or a compound.", "In all 26 whole reactions that were checked against tabulated enthalpies (of metal halides, carbonyls and RuO₄), all four methods put the way from the gaseous precursor to the film too far uphill, by a mean 1.6 to 1.9 eV a molecule (47% to 57% of the mean size). Their spread doesn't show this error, and how it's shared among the steps is unknown.", "A random 75 early fragments were searched again, about three times as hard and from another seed. In rev-vdW-DF2 that found a state over 0.1 eV lower (3% of a mean formation energy) in 6 of them, by at most 0.8 eV. The larger ones among them had had about 50 to 65 starts on PET-MAD, where later ones have 112."], "first_starts_that_became_something_else_on_PET-MAD": {"RuO2(OH)* + O*": 24, "RuO3* + OH*": 11, "RuO2* + OH* + O*": 2, "RuO(OH)* + 2 O*": 1}, "formation_energy_eV": {"reaction": "Ru(solid) + 4 H2O(g) → RuO3(OH)* + 3.5 H2(g)", "rev-vdW-DF2": -0.67, "r²SCAN+rVV10": -0.79, "optB88-vdW": -0.97, "RPBE": 0.9, "range": "1.87 eV, 225% of their mean size (0.30 eV without RPBE)", "signs": "differ, but only by RPBE's"}, "in_rev-vdW-DF2": {"bonded": "Ru to 5 Ru; O to 1 Ru (×3); O to 2 Ru", "bonds_to_the_slab_Å": {"Ru1–Ru(s)": [2.67, 2.67, 2.75, 2.83, 2.9], "O2–Ru(s)": [2.16], "O4–Ru(s)": [1.99, 2.15], "O5–Ru(s)": [1.85], "O6–Ru(s)": [1.86]}, "own_bonds_Å": {"Ru1–O2": 2.15, "O2–H3": 0.98, "Ru1–O4": 2.08, "Ru1–O5": 1.95, "Ru1–O6": 1.95}, "bader_charge_e": -1.91, "bader_charges_e": {"Ru1": 1.05, "O2": -1.03, "H3": 0.56, "O4": -0.87, "O5": -0.79, "O6": -0.82}, "work_function_eV": {"clean": 4.87, "with_it": 5.18}, "d_band_centre_of_the_bonded_atoms_when_clean_eV": -1.47, "largest_move_of_a_slab_atom_Å": 0.1, "wavenumbers_cm-1": "99 121 161 174 219 251 264 307 333 355 424 470 491 570 585 614 859 3519", "poses_and_their_eV_above_it_on_the_structures_mesh": [["Ru to 5 Ru; O to 1 Ru (×3); O to 2 Ru", 0.0], ["Ru to 5 Ru; O to 1 Ru (×2); O to 2 Ru (×2)", 0.12], ["Ru to 4 Ru; O to 1 Ru (×2); O to 2 Ru (×2)", 0.2], ["Ru to 4 Ru; O to 1 Ru (×3); O to 2 Ru", 0.21]], "structure_Å": "Ru1 0.00 0.00 0.81; O2 -1.05 -1.86 1.08; H3 -0.33 -2.43 1.43; O4 -1.76 1.10 0.79; O5 0.97 1.60 1.34; O6 1.44 -1.14 1.46; Ru(s) -0.09 1.44 -1.54; Ru(s) 0.21 -1.27 -1.54; Ru(s) -2.17 -0.11 -0.74; Ru(s) 2.14 1.73 -0.10; Ru(s) 2.48 -1.05 -0.09; Ru(s) -1.84 -2.77 -0.72; Ru(s) -2.39 2.54 -0.69"}, "run_times": ["a search for a fragment's poses with the learned potential PET-MAD (86 atoms): 1,066 s on 16 vCPUs (Intel Xeon).", "relaxations with a learned potential, and not DFT (86 atoms): 36 s on one shared H100.", "rev-vdW-DF2 relaxation of a slab, 6 runs (80 to 86 atoms): 45 to 504 s each on 16 vCPUs (AMD EPYC, Intel Xeon).", "rev-vdW-DF2 single point on a slab, with a search for lower electronic states, 3 runs (80 to 86 atoms): 29 to 580 s each on 16 vCPUs (AMD EPYC).", "r²SCAN+rVV10 single point on a slab, with a search for lower electronic states, 2 runs (80 to 86 atoms): 156 to 198 s each on 16 vCPUs (AMD EPYC).", "optB88-vdW single point on a slab, with a search for lower electronic states, 2 runs (80 to 86 atoms): 54 to 61 s each on 16 vCPUs (AMD EPYC).", "RPBE single point on a slab, with a search for lower electronic states, 2 runs (80 to 86 atoms): 37 to 69 s each on 16 vCPUs (AMD EPYC, Intel Xeon).", "rev-vdW-DF2 force constants of an adsorbate by finite differences in the DFT code (86 atoms): 2,749 s on 16 vCPUs (Intel Xeon)."]}